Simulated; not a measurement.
{"material": "amorphous Hf₆₆Ta₂₈Ti₆ oxide", "family": "amorphous high-κ oxides", "design": {"base": "Hf", "second": "Ti", "second_percent": 6, "third": "Ta", "third_percent": 28, "fourth": null, "fourth_percent": 0, "nitrogen": 0}, "nominal_atomic_percent": {"Hf": 21.02, "O": 68.15, "Ta": 8.92, "Ti": 1.91}, "method": "One cell of this glass, which learned potentials quenched from the melt and DFT then relaxed. One cell's values scatter about the glass's. Springs kept the hot anions from pairing. So fast a quench leaves more disorder than a real glass has, and the composition may really crystallise or unmix. VASP then calculated the cells in r²SCAN+rVV10 at one k-point, without spin. A cell counts as relaxed if no force is over 0.15 eV/Å. A learned potential proposes how the ions follow a strain or a field, and directions in which it slides are pinned. That can leave one cell's modulus a fifth too high. The moduli are Voigt's averages, an upper bound. Neighbours are counted within 1.32 times the cation's usual distance to its three nearest anions, and their means are over the cations. The mean bond length averages each kind of bond's median. The formation energy is from the elements' crystals and molecules, whose runs had their own cutoff and k-meshes, with no correction. The electrons' responses are plain r²SCAN's. The spectrum is of independent electrons on a finer mesh, with the empty bands raised by HSE06's shift. Tauc's line is fitted where α is 30,000 to 200,000 per cm, and no gap is given where it ends well below the cells' lowest transitions. The index is at 633 nm, from ε∞ in a finite field, with that spectrum's dispersion.", "check_against_measurements": {"summary": "Against measurements on dense films and bulk glasses of oxides and oxynitrides, this method's mean error, and its root-mean-square error in a change, were: density 1% low and 5% (45 cases); Young's modulus 18% low and 21% (29 cases); index 1% high and 3% (34 cases); dielectric constant κ 3% low and 37% (76 cases); Tauc gap 13% low and 23% (31 cases, and 1 with no value). Over amorphous materials of all sorts, they were 1% high and 2% for 50 bond lengths, and 1% high and 13% for 53 coordination numbers. No formation energy or thermal conductivity was compared.", "properties": {"density": {"bar": "met", "least_change_taken_as_resolved": "12%"}, "Young's modulus": {"bar": "missed, with an error in a change of 21% (23% among films), against a bar of 11% and 64% for predicting no change", "least_change_taken_as_resolved": "26%"}, "refractive index": {"bar": "missed, with an error in a change of 4.1% among films, against a bar of 3.5% and 19% for predicting no change", "least_change_taken_as_resolved": "7%"}, "dielectric constant κ": {"bar": "missed, with an error in a change of 37% (45% among films), against a bar of 15% and 90% for predicting no change", "least_change_taken_as_resolved": "57%"}, "Tauc gap": {"bar": "missed, with an error in a change of 23%, against a bar of 9% and 39% for predicting no change", "least_change_taken_as_resolved": "26%"}, "mean bond length": {"bar": "missed, with an error in a change of 2.7% among films, against a bar of 2% and 22% for predicting no change", "least_change_taken_as_resolved": "4%"}, "mean coordination number": {"bar": "missed, with an error in a change of 13% (15% among films), against a bar of 10% and 69% for predicting no change", "least_change_taken_as_resolved": "17%"}}}, "atoms_in_the_cell": {"Hf": 21, "O": 71, "Ta": 10, "Ti": 2}, "density_g_per_cm3": 8.616, "youngs_modulus_gpa": 150.013, "mean_coordination": 6.333, "mean_bond_length_angstrom": 2.069, "formation_energy_ev_per_atom": -3.485, "static_dielectric_constant": 20.276, "refractive_index": 2.122, "tauc_gap_ev": 4.52, "bulk_modulus_gpa": 128.921, "shear_modulus_gpa": 57.429, "electronic_dielectric_constant": 4.348, "hse06_gap_between_levels_at_gamma_ev": 4.37, "failures": [], "structure_from_the_learned_potential": {"cubic_cell_side_angstrom": 10.962, "positions_angstrom": {"Hf": [[3.136, 4.959, 10.524], [0.491, 3.341, 3.366], [1.153, 2.83, 8.315], [4.919, 2.227, 9.559], [6.508, 1.675, 6.609], [7.762, 6.76, 6.986], [4.414, 10.396, 10.749], [1.571, 8.848, 0.834], [10.624, 9.016, 8.076], [8.098, 2.535, 1.656], [0.464, 0.446, 5.887], [5.096, 7.239, 0.46], [7.307, 9.588, 1.407], [7.423, 9.881, 9.005], [8.235, 10.164, 5.31], [0.622, 6.21, 5.631], [5.997, 7.984, 4.079], [4.612, 3.482, 1.761], [3.19, 10.603, 7.453], [5.756, 0.484, 3.346], [2.106, 1.711, 0.398]], "O": [[1.843, 6.806, 0.066], [7.254, 10.672, 7.076], [9.596, 1.541, 0.471], [0.705, 1.438, 9.806], [3.509, 6.259, 6.739], [1.203, 10.269, 7.516], [5.841, 6.18, 5.444], [9.865, 5.893, 7.002], [4.658, 9.766, 4.044], [10.778, 2.12, 6.802], [2.388, 10.691, 0.387], [6.878, 6.376, 10.953], [1.459, 2.09, 4.639], [3.65, 8.622, 0.581], [10.239, 6.778, 4.277], [3.964, 7.311, 4.098], [2.693, 3.546, 1.215], [3.67, 3.681, 5.693], [7.739, 4.099, 2.899], [10.6, 4.188, 5.049], [6.173, 2.205, 2.133], [4.149, 6.444, 9.502], [6.019, 7.976, 2.061], [2.255, 1.607, 7.062], [4.143, 1.547, 0.535], [3.667, 0.637, 9.132], [3.742, 9.142, 8.922], [8.845, 8.567, 2.231], [7.16, 0.848, 4.781], [4.922, 4.69, 3.524], [8.676, 8.235, 8.167], [6.141, 8.989, 10.504], [8.069, 4.948, 5.813], [7.544, 8.268, 5.569], [2.917, 3.11, 9.463], [9.444, 10.766, 8.717], [10.842, 10.328, 1.265], [7.626, 5.396, 8.5], [5.579, 10.632, 1.517], [9.198, 5.678, 1.218], [7.504, 6.542, 3.522], [1.256, 4.688, 7.282], [8.21, 0.468, 2.16], [0.319, 9.324, 10.004], [6.163, 0.478, 9.609], [10.024, 9.886, 6.29], [4.168, 5.65, 1.208], [0.542, 4.723, 1.95], [2.02, 9.148, 2.788], [6.119, 7.773, 7.871], [4.077, 1.749, 3.553], [8.282, 2.504, 6.849], [0.057, 7.461, 1.629], [0.919, 1.687, 2.058], [4.564, 0.813, 6.233], [8.498, 10.02, 10.775], [2.011, 5.291, 4.415], [5.039, 3.865, 10.767], [7.872, 3.574, 10.893], [1.076, 4.704, 10.016], [10.17, 0.136, 4.206], [2.346, 10.738, 5.227], [0.75, 7.29, 7.807], [5.655, 2.864, 7.919], [9.944, 6.195, 9.928], [10.16, 3.86, 8.505], [7.085, 9.689, 3.592], [1.551, 7.932, 5.275], [3.843, 8.88, 6.455], [9.712, 2.513, 2.957], [6.209, 3.106, 5.172]], "Ta": [[0.21, 5.899, 0.57], [2.851, 9.001, 4.411], [3.804, 5.528, 4.997], [10.226, 0.079, 10.437], [4.292, 7.618, 7.9], [8.149, 5.301, 10.277], [9.556, 3.791, 6.663], [9.203, 6.88, 2.736], [3.272, 1.94, 5.27], [6.796, 4.65, 4.385]], "Ti": [[0.196, 5.662, 8.486], [10.176, 0.642, 2.441]]}}, "structure_relaxed_by_dft": {"cubic_cell_side_angstrom": 10.938, "positions_angstrom": {"Hf": [[3.136, 4.947, 10.52], [0.505, 3.336, 3.352], [1.147, 2.816, 8.3], [4.926, 2.222, 9.545], [6.495, 1.662, 6.61], [7.746, 6.741, 6.965], [4.405, 10.38, 10.738], [1.576, 8.822, 0.827], [10.605, 9.0, 8.043], [8.097, 2.529, 1.644], [0.464, 0.449, 5.867], [5.09, 7.229, 0.46], [7.295, 9.563, 1.406], [7.409, 9.821, 8.97], [8.226, 10.139, 5.289], [0.631, 6.2, 5.624], [5.975, 7.988, 4.076], [4.597, 3.472, 1.778], [3.185, 10.586, 7.444], [5.773, 0.51, 3.33], [2.109, 1.713, 0.378]], "O": [[1.851, 6.79, 0.062], [7.248, 10.637, 7.057], [9.588, 1.522, 0.487], [0.692, 1.431, 9.779], [3.478, 6.255, 6.737], [1.198, 10.253, 7.498], [5.817, 6.165, 5.45], [9.843, 5.881, 6.98], [4.656, 9.763, 4.036], [10.75, 2.119, 6.787], [2.369, 10.667, 0.367], [6.866, 6.36, 10.919], [1.454, 2.078, 4.633], [3.644, 8.609, 0.591], [10.208, 6.753, 4.276], [3.95, 7.302, 4.09], [2.671, 3.545, 1.227], [3.657, 3.678, 5.691], [7.742, 4.095, 2.891], [10.571, 4.164, 5.027], [6.172, 2.212, 2.114], [4.148, 6.435, 9.494], [6.01, 7.961, 2.06], [2.248, 1.602, 7.049], [4.134, 1.546, 0.543], [3.659, 0.645, 9.121], [3.723, 9.128, 8.912], [8.826, 8.547, 2.255], [7.164, 0.856, 4.782], [4.909, 4.686, 3.521], [8.67, 8.205, 8.148], [6.125, 8.965, 10.484], [8.057, 4.941, 5.79], [7.523, 8.248, 5.555], [2.896, 3.09, 9.47], [9.423, 10.729, 8.686], [10.817, 10.286, 1.264], [7.589, 5.373, 8.463], [5.571, 10.611, 1.512], [9.158, 5.66, 1.194], [7.467, 6.527, 3.518], [1.243, 4.669, 7.252], [8.167, 0.473, 2.159], [0.325, 9.284, 9.974], [6.156, 0.473, 9.575], [10.008, 9.848, 6.263], [4.168, 5.638, 1.219], [0.508, 4.718, 1.943], [2.021, 9.143, 2.775], [6.124, 7.791, 7.874], [4.075, 1.774, 3.529], [8.247, 2.518, 6.887], [0.059, 7.452, 1.615], [0.926, 1.673, 2.051], [4.556, 0.797, 6.216], [8.488, 9.968, 10.744], [2.004, 5.279, 4.395], [5.02, 3.862, 10.751], [7.843, 3.535, 10.838], [1.075, 4.704, 9.989], [10.134, 0.149, 4.2], [2.347, 10.726, 5.219], [0.748, 7.267, 7.759], [5.591, 2.869, 7.88], [9.915, 6.183, 9.891], [10.139, 3.862, 8.498], [7.063, 9.681, 3.58], [1.539, 7.925, 5.261], [3.841, 8.864, 6.436], [9.701, 2.503, 2.949], [6.197, 3.084, 5.164]], "Ta": [[0.197, 5.894, 0.558], [2.857, 8.984, 4.401], [3.799, 5.513, 5.006], [10.209, 0.051, 10.412], [4.286, 7.609, 7.893], [8.128, 5.271, 10.239], [9.534, 3.789, 6.647], [9.171, 6.846, 2.736], [3.27, 1.927, 5.258], [6.776, 4.638, 4.373]], "Ti": [[0.209, 5.65, 8.47], [10.168, 0.64, 2.428]]}}, "run_times": ["melt and quench on the learned potential PET-MAD-S 1.6 (with VASP's single points, to correct its pressure), 6 runs (97 to 104 atoms): 7,243 to 13,812 s each on 4 vCPUs (AMD EPYC).", "r²SCAN+rVV10 relaxation in VASP, 6 runs (97 to 104 atoms): 381 to 7,784 s each on 16 vCPUs (AMD EPYC, Intel Xeon).", "r²SCAN response to a field in VASP, 4 runs (97 to 104 atoms): 888 to 3,550 s each on 16 vCPUs (AMD EPYC, Intel Xeon).", "r²SCAN+rVV10 force constants in VASP, 4 runs (97 to 104 atoms): 687 to 1,186 s each on 16 vCPUs (AMD EPYC, Intel Xeon).", "r²SCAN+rVV10 elastic constants in VASP, 6 runs (97 to 104 atoms): 1,198 to 3,466 s each on 16 vCPUs (AMD EPYC, Intel Xeon).", "HSE06 levels in VASP, 4 runs (97 to 104 atoms): 235 to 416 s each on 16 vCPUs (AMD EPYC, Intel Xeon).", "r²SCAN optical spectrum in VASP, 4 runs (97 to 104 atoms): 751 to 966 s each on 16 vCPUs (AMD EPYC)."]}